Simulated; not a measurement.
{"pair": "Sn–Lu", "atomic_numbers": [50, 71], "series": ["Short-range repulsion between Sn and another atom", "Short-range repulsion between Lu and another atom"], "about": "The energy of two neutral atoms as they're pushed together, over that of the separate atoms in the same method. It sets how an ion scatters and slows in plasma etching, sputtering and implantation. Each value is that of the lowest electronic state found with the nuclei at rest. A real collision can be too fast to stay in that state, and can eject electrons, and in a solid the neighbours change the last few eV.", "method": "All-electron calculations in PySCF, spin-unrestricted, with scalar relativity (spin-free X2C), Gaussian nuclei, density fitting and no spin–orbit coupling. The basis is Dyall's uncontracted all-electron triple-zeta one, to which we added even-tempered diffuse functions, and d and f functions in its gaps. It has no counterpoise correction. Of the functionals, r²SCAN is the main one, and only ωB97M-V has a term for dispersion.", "search": "At each distance r²SCAN searched the spins and the numbers of filled σ, π, δ and φ orbitals, in the like double-zeta basis, with real orbitals and the symmetry C2v. It moved one electron at a time, tried the neighbouring distances' configurations and orbitals, and tried opposite spins on the two atoms. The other methods ranked up to twelve of its configurations within 2 eV of its lowest, in that basis. Its own lowest few and each of theirs were then run in the triple-zeta basis, where each method gives its lowest. They all start from r²SCAN's orbitals, so they can miss a state that it puts higher or lacks, as where Hartree–Fock would part the two spins further, or slide into another of the same symmetry. No solution's stability was tested, so one may be a saddle point, and too high. For each free atom, up to eight within 2 eV were run in every method. A d-block atom was also run from every high-spin filling of its s and d orbitals, and of their hybrids. Under about 100 eV, Hartree–Fock then made a like search of its own for the pair, and gives the lower of its two results. MP2 and CCSD(T) weren't run on that search's states.", "correlated_methods": "CCSD(T) is unrestricted MP2 in the triple-zeta basis, plus the difference between CCSD(T) and MP2 in the double-zeta one, without its highest empty orbitals. For the pair it's the lowest over the configurations that are lowest in r²SCAN, ωB97M-V or MP2. A run with an amplitude over 0.6 has broken down, and isn't counted, for the pair or for an atom. CCSD(T) also needs the same Hartree–Fock determinant in both bases. So under 100 eV it isn't given where a jump in the difference between their MP2 correlation energies suggests otherwise, as at about 0.2% of points. MP2 and CCSD(T) correlate the outer 37 of the 121 electrons, and are given only at distances where a gap still lies between those and the rest. In MP2 tests of four heavy pairs that freeze shallow shells, that raised the repulsion by up to 4% at 20 to 110 eV, and by up to 16% at a few eV.", "formulas": "ZBL, Kr–C and Molière aren't calculations of this pair. They're the general screened Coulomb formulas that simulators of sputtering and implantation use, with the last two on Firsov's screening length, as in SDTrimSP's manual (Mutzke et al., report IPP 2019-02).", "numerical_checks": "A sample of 89 pairs was searched again, about twice as widely. Atoms with open d shells are the hardest to search, and there is one such atom in 39 of those pairs, and two in 14. Of the sample's 1845 distances, the second search was over 0.05 eV lower at 5 (at worst by 0.08 eV, for Mg–La at 2.2 Å, or 4% of its energy of 2.11 eV), and the first at 4 (at worst by 0.12 eV, for Br–Zr at 2 Å, or 7.1% of its energy of -1.67 eV). At 24 test geometries of 12 pairs, a much finer grid, exact integrals on the same density, and dropping fewer nearly dependent functions each moved r²SCAN's repulsion by at most 0.004 eV, and at most 0.7%.", "lab_check": "This sort of pair hasn't been checked against measurements, which we have only for pairs of noble gases. Pairs of noble gases missed our check against 26 curves of 14 pairs, which were fitted to the scattering of fast beams between 1954 and 1974, and mostly come from one review (Leonas, Sov. Phys. Usp. 15, 266 (1973)). At the middles of those curves, from 0.4 to 78 eV, r²SCAN's closest approach is off by a mean 5.4% (the mark was 5%, the signed mean is +3.7% and the worst 13%), CCSD(T)'s by 5.4% and the ZBL formula's by 9.7%. In its changes between pairs, of a mean 0.61 Å, r²SCAN is off by 21% (the mark was a third), with the right sign in 219 of the 222 over 0.1 Å.", "free_atoms_in_r²SCAN": {"Sn": {"spin": 2, "highest_filled_level_eV": -4.41}, "Lu": {"spin": 1, "highest_filled_level_eV": -2.62}}, "energies_eV": [{"distance_Å": 0.4, "r²SCAN": 7907.1, "LDA": 7887.8, "PBE0": 7902.2, "ωB97M-V": 7907.6, "Hartree–Fock": 7911.2, "ZBL": 8689.4, "Kr–C": 7645.2, "Molière": 9222.7}, {"distance_Å": 0.45, "r²SCAN": 5439.6, "LDA": 5425.1, "PBE0": 5436.0, "ωB97M-V": 5440.4, "Hartree–Fock": 5440.9, "ZBL": 6127.8, "Kr–C": 5327.6, "Molière": 6679.1}, {"distance_Å": 0.5, "r²SCAN": 3840.2, "LDA": 3828.7, "PBE0": 3838.1, "ωB97M-V": 3841.8, "Hartree–Fock": 3842.5, "ZBL": 4420.6, "Kr–C": 3796.7, "Molière": 4910.4}, {"distance_Å": 0.6, "r²SCAN": 2070.3, "LDA": 2062.2, "PBE0": 2069.5, "ωB97M-V": 2072.5, "Hartree–Fock": 2074.1, "ZBL": 2425.2, "Kr–C": 2033.2, "Molière": 2740.7}, {"distance_Å": 0.7, "r²SCAN": 1182.4, "LDA": 1176.2, "PBE0": 1182.3, "ωB97M-V": 1184.8, "Hartree–Fock": 1187.8, "ZBL": 1402.6, "Kr–C": 1148.3, "Molière": 1576.5}, {"distance_Å": 0.8, "r²SCAN": 693.1, "LDA": 688.2, "PBE0": 693.4, "ωB97M-V": 695.4, "Hartree–Fock": 699.0, "ZBL": 843.9, "Kr–C": 673.4, "Molière": 926.2}, {"distance_Å": 0.9, "r²SCAN": 420.6, "LDA": 416.8, "PBE0": 421.2, "ωB97M-V": 422.8, "Hartree–Fock": 426.4, "ZBL": 524.1, "Kr–C": 405.8, "Molière": 552.9}, {"distance_Å": 1.0, "r²SCAN": 265.8, "LDA": 262.6, "PBE0": 266.4, "ωB97M-V": 267.7, "Hartree–Fock": 271.1, "ZBL": 334.2, "Kr–C": 249.4, "Molière": 334.2}, {"distance_Å": 1.1, "r²SCAN": 173.2, "LDA": 170.3, "PBE0": 173.8, "ωB97M-V": 174.7, "Hartree–Fock": 178.3, "MP2": 172.5, "CCSD(T)": 174.5, "ZBL": 218.2, "Kr–C": 155.6, "Molière": 204.1}, {"distance_Å": 1.2, "r²SCAN": 114.7, "LDA": 112.2, "PBE0": 115.2, "ωB97M-V": 116.0, "Hartree–Fock": 119.5, "MP2": 114.2, "CCSD(T)": 115.9, "ZBL": 145.5, "Kr–C": 98.12, "Molière": 125.6}, {"distance_Å": 1.3, "r²SCAN": 76.37, "LDA": 73.88, "PBE0": 76.81, "ωB97M-V": 77.42, "Hartree–Fock": 80.79, "MP2": 75.78, "CCSD(T)": 77.27, "ZBL": 98.84, "Kr–C": 62.44, "Molière": 77.9}, {"distance_Å": 1.4, "r²SCAN": 50.73, "LDA": 48.56, "PBE0": 51.16, "ωB97M-V": 51.67, "Hartree–Fock": 54.8, "MP2": 50.21, "CCSD(T)": 51.53, "ZBL": 68.33, "Kr–C": 40.02, "Molière": 48.58}, {"distance_Å": 1.5, "r²SCAN": 33.65, "LDA": 31.77, "PBE0": 34.07, "ωB97M-V": 34.5, "Hartree–Fock": 37.37, "MP2": 33.18, "CCSD(T)": 34.35, "ZBL": 47.98, "Kr–C": 25.8, "Molière": 30.45}, {"distance_Å": 1.6, "r²SCAN": 22.22, "LDA": 20.6, "PBE0": 22.63, "ωB97M-V": 23.01, "Hartree–Fock": 25.63, "MP2": 21.82, "CCSD(T)": 22.84, "ZBL": 34.17, "Kr–C": 16.71, "Molière": 19.18}, {"distance_Å": 1.8, "r²SCAN": 9.31, "LDA": 8.053, "PBE0": 9.681, "ωB97M-V": 10.0, "Hartree–Fock": 12.22, "MP2": 9.053, "CCSD(T)": 9.797, "ZBL": 17.96, "Kr–C": 7.1, "Molière": 7.689}, {"distance_Å": 2.0, "r²SCAN": 3.307, "LDA": 2.306, "PBE0": 3.634, "ωB97M-V": 3.951, "Hartree–Fock": 5.849, "MP2": 3.215, "CCSD(T)": 3.718, "ZBL": 9.81, "Kr–C": 3.055, "Molière": 3.122}, {"distance_Å": 2.2, "r²SCAN": 0.231, "LDA": -0.77, "PBE0": 0.426, "ωB97M-V": 0.695, "Hartree–Fock": 2.304, "MP2": 0.484, "CCSD(T)": 0.484, "ZBL": 5.516, "Kr–C": 1.328, "Molière": 1.28}, {"distance_Å": 2.4, "r²SCAN": -1.329, "LDA": -2.19, "PBE0": -1.169, "ωB97M-V": -0.861, "Hartree–Fock": 0.071, "MP2": -1.055, "CCSD(T)": -1.112, "ZBL": 3.169, "Kr–C": 0.582, "Molière": 0.529}, {"distance_Å": 2.6, "r²SCAN": -1.965, "LDA": -2.684, "PBE0": -1.95, "ωB97M-V": -1.731, "Hartree–Fock": -1.137, "MP2": -1.96, "CCSD(T)": -1.931, "ZBL": 1.849, "Kr–C": 0.257, "Molière": 0.22}], "closest_approach": {"about": "The turning point of a head-on collision with that energy in the centre-of-mass frame, by interpolating each method's energies.", "values": [{"energy_eV": 1, "distance_Å": {"r²SCAN": 2.136, "LDA": 2.069, "PBE0": 2.152, "ωB97M-V": 2.173, "Hartree–Fock": 2.303, "MP2": 2.152, "CCSD(T)": 2.157, "ZBL": 2.834, "Kr–C": 2.269, "Molière": 2.256}, "formulas'_errors_in_%_of_r²SCAN's_distance": {"ZBL": 32.7, "Kr–C": 6.2, "Molière": 5.6}, "of_the_methods_but_Hartree–Fock": {"spread_in_%_of_r²SCAN's_distance": 4.9, "against_ZBL": "all stop the atoms closer together"}}, {"energy_eV": 3, "distance_Å": {"r²SCAN": 2.015, "LDA": 1.968, "PBE0": 2.031, "ωB97M-V": 2.046, "Hartree–Fock": 2.153, "MP2": 2.012, "CCSD(T)": 2.035, "ZBL": 2.42, "Kr–C": 2.004, "Molière": 2.009}, "formulas'_errors_in_%_of_r²SCAN's_distance": {"ZBL": 20.1, "Kr–C": -0.5, "Molière": -0.3}, "of_the_methods_but_Hartree–Fock": {"spread_in_%_of_r²SCAN's_distance": 3.9, "against_ZBL": "all stop the atoms closer together"}}, {"energy_eV": 10, "distance_Å": {"r²SCAN": 1.784, "LDA": 1.756, "PBE0": 1.793, "ωB97M-V": 1.8, "Hartree–Fock": 1.856, "MP2": 1.778, "CCSD(T)": 1.795, "ZBL": 1.993, "Kr–C": 1.72, "Molière": 1.742}, "formulas'_errors_in_%_of_r²SCAN's_distance": {"ZBL": 11.7, "Kr–C": -3.6, "Molière": -2.4}, "of_the_methods_but_Hartree–Fock": {"spread_in_%_of_r²SCAN's_distance": 2.5, "against_ZBL": "all stop the atoms closer together"}}, {"energy_eV": 30, "distance_Å": {"r²SCAN": 1.528, "LDA": 1.513, "PBE0": 1.531, "ωB97M-V": 1.535, "Hartree–Fock": 1.558, "MP2": 1.524, "CCSD(T)": 1.533, "ZBL": 1.639, "Kr–C": 1.466, "Molière": 1.503}, "formulas'_errors_in_%_of_r²SCAN's_distance": {"ZBL": 7.3, "Kr–C": -4.1, "Molière": -1.6}, "of_the_methods_but_Hartree–Fock": {"spread_in_%_of_r²SCAN's_distance": 1.4, "against_ZBL": "all stop the atoms closer together"}}, {"energy_eV": 100, "distance_Å": {"r²SCAN": 1.234, "LDA": 1.228, "PBE0": 1.235, "ωB97M-V": 1.237, "Hartree–Fock": 1.245, "MP2": 1.232, "CCSD(T)": 1.236, "ZBL": 1.297, "Kr–C": 1.196, "Molière": 1.248}, "formulas'_errors_in_%_of_r²SCAN's_distance": {"ZBL": 5.1, "Kr–C": -3.1, "Molière": 1.1}, "of_the_methods_but_Hartree–Fock": {"spread_in_%_of_r²SCAN's_distance": 0.7, "against_ZBL": "all stop the atoms closer together"}}, {"energy_eV": 300, "distance_Å": {"r²SCAN": 0.973, "LDA": 0.97, "PBE0": 0.973, "ωB97M-V": 0.974, "Hartree–Fock": 0.977, "ZBL": 1.025, "Kr–C": 0.962, "Molière": 1.022}, "formulas'_errors_in_%_of_r²SCAN's_distance": {"ZBL": 5.3, "Kr–C": -1.2, "Molière": 5.0}, "of_the_methods_but_Hartree–Fock": {"spread_in_%_of_r²SCAN's_distance": 0.4, "against_ZBL": "all stop the atoms closer together"}}, {"energy_eV": 1000, "distance_Å": {"r²SCAN": 0.731, "LDA": 0.73, "PBE0": 0.731, "ωB97M-V": 0.731, "Hartree–Fock": 0.732, "ZBL": 0.766, "Kr–C": 0.725, "Molière": 0.785}, "formulas'_errors_in_%_of_r²SCAN's_distance": {"ZBL": 4.8, "Kr–C": -0.8, "Molière": 7.5}, "of_the_methods_but_Hartree–Fock": {"spread_in_%_of_r²SCAN's_distance": 0.2, "against_ZBL": "all stop the atoms closer together"}}, {"energy_eV": 3000, "distance_Å": {"r²SCAN": 0.538, "LDA": 0.538, "PBE0": 0.538, "ωB97M-V": 0.538, "Hartree–Fock": 0.538, "ZBL": 0.563, "Kr–C": 0.537, "Molière": 0.584}, "formulas'_errors_in_%_of_r²SCAN's_distance": {"ZBL": 4.7, "Kr–C": -0.3, "Molière": 8.5}, "of_the_methods_but_Hartree–Fock": {"spread_in_%_of_r²SCAN's_distance": 0.1, "against_ZBL": "all stop the atoms closer together"}}]}, "momentum_transfer_cross_section": {"about": "The classical scattering integral of 1 − cos θ over the impact area, at that energy in the centre-of-mass frame, by our own quadrature. A calculated curve counts only where it's positive, so the pair's attraction is left out. The nuclear stopping is the energy that the moving atom loses to one at rest, integrated over the impact area, and so is that area times half its loss in a head-on collision. It's for the elements' mean masses, and leaves out electronic stopping.", "values": [{"energy_eV": 100, "area_Å²": {"r²SCAN": 5.49, "LDA": 5.43, "PBE0": 5.51, "ωB97M-V": 5.52, "Hartree–Fock": 5.61, "MP2": 5.47, "CCSD(T)": 5.52, "ZBL": 6.06, "Kr–C": 5.07, "Molière": 5.45}, "formulas'_errors_in_%_of_r²SCAN's_area": {"ZBL": 10.4, "Kr–C": -7.7, "Molière": -0.8}, "nuclear_stopping": {"Sn on Lu": {"energy_in_the_laboratory_eV": 168, "eV_Å²": {"r²SCAN": 444.0, "ZBL": 490.0}}, "Lu on Sn": {"energy_in_the_laboratory_eV": 247, "eV_Å²": {"r²SCAN": 655.0, "ZBL": 723.0}}}}, {"energy_eV": 300, "area_Å²": {"r²SCAN": 3.51, "LDA": 3.49, "PBE0": 3.51, "ωB97M-V": 3.52, "Hartree–Fock": 3.54, "ZBL": 3.85, "Kr–C": 3.36, "Molière": 3.74}, "formulas'_errors_in_%_of_r²SCAN's_area": {"ZBL": 9.8, "Kr–C": -4.1, "Molière": 6.7}, "nuclear_stopping": {"Sn on Lu": {"energy_in_the_laboratory_eV": 504, "eV_Å²": {"r²SCAN": 851.0, "ZBL": 934.0}}, "Lu on Sn": {"energy_in_the_laboratory_eV": 742, "eV_Å²": {"r²SCAN": 1250.0, "ZBL": 1380.0}}}}, {"energy_eV": 1000, "area_Å²": {"r²SCAN": 2.01, "LDA": 2.0, "PBE0": 2.01, "ωB97M-V": 2.01, "Hartree–Fock": 2.01, "ZBL": 2.21, "Kr–C": 1.98, "Molière": 2.29}, "formulas'_errors_in_%_of_r²SCAN's_area": {"ZBL": 10.2, "Kr–C": -1.4, "Molière": 14.2}, "nuclear_stopping": {"Sn on Lu": {"energy_in_the_laboratory_eV": 1678, "eV_Å²": {"r²SCAN": 1620.0, "ZBL": 1790.0}}, "Lu on Sn": {"energy_in_the_laboratory_eV": 2474, "eV_Å²": {"r²SCAN": 2390.0, "ZBL": 2640.0}}}}, {"energy_eV": 3000, "area_Å²": {"r²SCAN": 1.13, "LDA": 1.13, "PBE0": 1.13, "ωB97M-V": 1.13, "Hartree–Fock": 1.13, "ZBL": 1.24, "Kr–C": 1.12, "Molière": 1.33}, "formulas'_errors_in_%_of_r²SCAN's_area": {"ZBL": 9.5, "Kr–C": -1.0, "Molière": 17.4}, "nuclear_stopping": {"Sn on Lu": {"energy_in_the_laboratory_eV": 5035, "eV_Å²": {"r²SCAN": 2750.0, "ZBL": 3010.0}}, "Lu on Sn": {"energy_in_the_laboratory_eV": 7422, "eV_Å²": {"r²SCAN": 4050.0, "ZBL": 4430.0}}}}]}, "electronic_states": {"about": "In r²SCAN. The screening is the energy as a share of the bare nuclei's repulsion. The spin is the excess of electrons with one spin over those with the other, or 2S. Where S² is well over S(S + 1), the determinant mixes several spin states, and its spin needn't be the true ground state's. Other methods' spins are given where their lowest configuration's differs. A dipole is positive if the second atom's end is. The next configuration's energy is over the lowest's, and is given only where one that was run lies within 1 eV. It has to differ in its numbers of σ, π, δ or φ electrons, or of doubly filled orbitals.", "values": [{"distance_Å": 0.4, "screening": 0.0619, "electrons": "43 σ, 50 π, 24 δ, 4 φ", "spin": 3, "S²": 3.76, "highest_filled_level_eV": -4.48, "dipole_D": 0.86, "spin_in_other_methods": {"LDA": 1, "ωB97M-V": 1}, "next_configuration_eV": 0.06, "starts_tried": 18}, {"distance_Å": 0.45, "screening": 0.0479, "electrons": "43 σ, 50 π, 24 δ, 4 φ", "spin": 3, "S²": 3.76, "highest_filled_level_eV": -4.29, "dipole_D": 0.55, "next_configuration_eV": 0.38, "starts_tried": 22}, {"distance_Å": 0.5, "screening": 0.0376, "electrons": "43 σ, 50 π, 24 δ, 4 φ", "spin": 3, "S²": 3.76, "highest_filled_level_eV": -3.66, "dipole_D": 2.33, "next_configuration_eV": 0.25, "starts_tried": 22}, {"distance_Å": 0.6, "screening": 0.0243, "electrons": "43 σ, 51 π, 23 δ, 4 φ", "spin": 3, "S²": 3.78, "highest_filled_level_eV": -3.62, "dipole_D": 4.61, "spin_in_other_methods": {"Hartree–Fock": 5}, "next_configuration_eV": 0.13, "starts_tried": 25}, {"distance_Å": 0.7, "screening": 0.0162, "electrons": "44 σ, 50 π, 23 δ, 4 φ", "spin": 3, "S²": 3.76, "highest_filled_level_eV": -3.79, "dipole_D": 4.55, "spin_in_other_methods": {"Hartree–Fock": 5}, "next_configuration_eV": 0.26, "starts_tried": 24}, {"distance_Å": 0.8, "screening": 0.0108, "electrons": "44 σ, 51 π, 22 δ, 4 φ", "spin": 3, "S²": 3.77, "highest_filled_level_eV": -4.12, "dipole_D": 5.19, "next_configuration_eV": 0.28, "starts_tried": 21}, {"distance_Å": 0.9, "screening": 0.00741, "electrons": "44 σ, 51 π, 22 δ, 4 φ", "spin": 3, "S²": 3.77, "highest_filled_level_eV": -4.06, "dipole_D": 5.03, "next_configuration_eV": 0.67, "starts_tried": 20}, {"distance_Å": 1.0, "screening": 0.0052, "electrons": "44 σ, 51 π, 22 δ, 4 φ", "spin": 3, "S²": 3.76, "highest_filled_level_eV": -4.09, "dipole_D": 4.93, "next_configuration_eV": 0.28, "starts_tried": 24}, {"distance_Å": 1.1, "screening": 0.00373, "electrons": "44 σ, 52 π, 21 δ, 4 φ", "spin": 1, "S²": 0.76, "highest_filled_level_eV": -4.31, "dipole_D": 6.72, "spin_in_other_methods": {"Hartree–Fock": 5}, "next_configuration_eV": 0.12, "starts_tried": 19}, {"distance_Å": 1.2, "screening": 0.00269, "electrons": "44 σ, 52 π, 21 δ, 4 φ", "spin": 1, "S²": 0.76, "highest_filled_level_eV": -4.11, "dipole_D": 6.69, "spin_in_other_methods": {"Hartree–Fock": 3}, "next_configuration_eV": 0.19, "starts_tried": 19}, {"distance_Å": 1.3, "screening": 0.00194, "electrons": "45 σ, 52 π, 20 δ, 4 φ", "spin": 1, "S²": 0.76, "highest_filled_level_eV": -4.53, "dipole_D": 3.81, "next_configuration_eV": 0.23, "starts_tried": 18}, {"distance_Å": 1.4, "screening": 0.00139, "electrons": "45 σ, 52 π, 20 δ, 4 φ", "spin": 1, "S²": 0.76, "highest_filled_level_eV": -4.46, "dipole_D": 3.67, "next_configuration_eV": 0.73, "starts_tried": 15}, {"distance_Å": 1.5, "screening": 0.000987, "electrons": "45 σ, 52 π, 20 δ, 4 φ", "spin": 1, "S²": 0.76, "highest_filled_level_eV": -4.42, "dipole_D": 3.47, "starts_tried": 15}, {"distance_Å": 1.6, "screening": 0.000696, "electrons": "45 σ, 52 π, 20 δ, 4 φ", "spin": 1, "S²": 0.76, "highest_filled_level_eV": -4.42, "dipole_D": 3.3, "starts_tried": 14}, {"distance_Å": 1.8, "screening": 0.000328, "electrons": "45 σ, 52 π, 20 δ, 4 φ", "spin": 1, "S²": 0.77, "highest_filled_level_eV": -4.46, "dipole_D": 3.2, "next_configuration_eV": 0.7, "starts_tried": 14}, {"distance_Å": 2.0, "screening": 0.000129, "electrons": "45 σ, 52 π, 20 δ, 4 φ", "spin": 1, "S²": 0.78, "highest_filled_level_eV": -4.13, "dipole_D": 3.72, "next_configuration_eV": 0.22, "starts_tried": 19}, {"distance_Å": 2.2, "screening": 9.96e-06, "electrons": "46 σ, 51 π, 20 δ, 4 φ", "spin": 1, "S²": 0.82, "highest_filled_level_eV": -4.29, "dipole_D": 2.73, "next_configuration_eV": 0.35, "starts_tried": 21}, {"distance_Å": 2.4, "screening": -6.24e-05, "electrons": "46 σ, 51 π, 20 δ, 4 φ", "spin": 1, "S²": 0.83, "highest_filled_level_eV": -3.95, "dipole_D": 3.44, "spin_in_other_methods": {"Hartree–Fock": 3, "MP2": 3}, "next_configuration_eV": 0.29, "starts_tried": 17}, {"distance_Å": 2.6, "screening": -9.99e-05, "electrons": "47 σ, 50 π, 20 δ, 4 φ", "spin": 3, "S²": 3.82, "highest_filled_level_eV": -3.94, "dipole_D": 2.54, "spin_in_other_methods": {"LDA": 1}, "next_configuration_eV": 0.05, "starts_tried": 19}]}, "convergence_with_the_basis": [{"distance_Å": 0.5, "r²SCAN_eV": {"double_zeta": 3881.9, "triple_zeta": 3840.2, "quadruple_zeta": 3827.8}, "triple_over_quadruple_in_%": 0.3}, {"distance_Å": 1.0, "r²SCAN_eV": {"double_zeta": 271.2, "triple_zeta": 265.8, "quadruple_zeta": 264.3}, "triple_over_quadruple_in_%": 0.6}, {"distance_Å": 1.5, "r²SCAN_eV": {"double_zeta": 33.8, "triple_zeta": 33.65, "quadruple_zeta": 33.45}, "triple_over_quadruple_in_%": 0.6}, {"distance_Å": 2.0, "r²SCAN_eV": {"double_zeta": 3.331, "triple_zeta": 3.307, "quadruple_zeta": 3.293}, "triple_over_quadruple_in_%": 0.4}], "against_VASP": {"about": "How close VASP's PAW files can come. These are other runs than those above: r²SCAN without spin and with Fermi smearing of 0.3 eV, for the pair and its atoms, so that both codes treat spin and occupations alike. The values are free energies. VASP had its PBE-made files, a cubic box of 11 Å and the stated cutoff. Its error is against PySCF with all electrons, and includes those of its frozen cores, its overlapping spheres, its cutoff and its box, and that of PySCF's basis. The box's reached 3.5% in tests with Cs, at 3 eV. VASP's error is given as a percentage only where the all-electron repulsion is over 3 eV. A null is a run that didn't converge or finish, as VASP's may not where its spheres overlap far.", "values": [{"distance_Å": 1.1, "all_electrons_eV": 173.3, "VASP_eV": {"Sn and Lu_3 at 400 eV": 42.3, "Sn_d and Lu at 400 eV": 118.8, "Sn_sv_GW and Lu at 900 eV": 278.5}, "error_in_%": {"Sn and Lu_3 at 400 eV": -75.6, "Sn_d and Lu at 400 eV": -31.5, "Sn_sv_GW and Lu at 900 eV": 60.7}}, {"distance_Å": 1.2, "all_electrons_eV": 114.7, "VASP_eV": {"Sn and Lu_3 at 400 eV": 29.9, "Sn_d and Lu at 400 eV": 78.22, "Sn_sv_GW and Lu at 900 eV": 172.6}, "error_in_%": {"Sn and Lu_3 at 400 eV": -73.9, "Sn_d and Lu at 400 eV": -31.8, "Sn_sv_GW and Lu at 900 eV": 50.5}}, {"distance_Å": 1.3, "all_electrons_eV": 76.39, "VASP_eV": {"Sn and Lu_3 at 400 eV": 21.8, "Sn_d and Lu at 400 eV": 55.77, "Sn_sv_GW and Lu at 900 eV": 107.1}, "error_in_%": {"Sn and Lu_3 at 400 eV": -71.5, "Sn_d and Lu at 400 eV": -27.0, "Sn_sv_GW and Lu at 900 eV": 40.3}}, {"distance_Å": 1.4, "all_electrons_eV": 50.88, "VASP_eV": {"Sn and Lu_3 at 400 eV": 16.47, "Sn_d and Lu at 400 eV": 40.87, "Sn_sv_GW and Lu at 900 eV": 66.28}, "error_in_%": {"Sn and Lu_3 at 400 eV": -67.6, "Sn_d and Lu at 400 eV": -19.7, "Sn_sv_GW and Lu at 900 eV": 30.3}}, {"distance_Å": 1.5, "all_electrons_eV": 33.84, "VASP_eV": {"Sn and Lu_3 at 400 eV": 12.85, "Sn_d and Lu at 400 eV": 29.86, "Sn_sv_GW and Lu at 900 eV": 41.04}, "error_in_%": {"Sn and Lu_3 at 400 eV": -62.0, "Sn_d and Lu at 400 eV": -11.8, "Sn_sv_GW and Lu at 900 eV": 21.3}}, {"distance_Å": 1.6, "all_electrons_eV": 22.42, "VASP_eV": {"Sn and Lu_3 at 400 eV": 10.17, "Sn_d and Lu at 400 eV": 21.43, "Sn_sv_GW and Lu at 900 eV": 25.65}, "error_in_%": {"Sn and Lu_3 at 400 eV": -54.6, "Sn_d and Lu at 400 eV": -4.4, "Sn_sv_GW and Lu at 900 eV": 14.4}}, {"distance_Å": 1.8, "all_electrons_eV": 9.457, "VASP_eV": {"Sn and Lu_3 at 400 eV": 5.971, "Sn_d and Lu at 400 eV": 9.972, "Sn_sv_GW and Lu at 900 eV": 10.15}, "error_in_%": {"Sn and Lu_3 at 400 eV": -36.9, "Sn_d and Lu at 400 eV": 5.4, "Sn_sv_GW and Lu at 900 eV": 7.3}}, {"distance_Å": 2.0, "all_electrons_eV": 3.277, "VASP_eV": {"Sn and Lu_3 at 400 eV": 2.544, "Sn_d and Lu at 400 eV": 3.559, "Sn_sv_GW and Lu at 900 eV": 3.462}, "error_in_%": {"Sn and Lu_3 at 400 eV": -22.4, "Sn_d and Lu at 400 eV": 8.6, "Sn_sv_GW and Lu at 900 eV": 5.6}}, {"distance_Å": 2.2, "all_electrons_eV": 0.18, "VASP_eV": {"Sn and Lu_3 at 400 eV": 0.069, "Sn_d and Lu at 400 eV": 0.275, "Sn_sv_GW and Lu at 900 eV": 0.249}}, {"distance_Å": 2.4, "all_electrons_eV": -1.341, "VASP_eV": {"Sn and Lu_3 at 400 eV": -1.362, "Sn_d and Lu at 400 eV": -1.292, "Sn_sv_GW and Lu at 900 eV": -1.298}}]}, "run_times": ["a free atom's levels in PySCF, in r²SCAN and then Hartree–Fock, to choose its frozen core, 2 runs (1 atoms): 9 to 18 s each on 16 vCPUs (AMD EPYC).", "all-electron runs of a free atom in PySCF: a search of its configurations in r²SCAN, and then LDA, PBE0, ωB97M-V, Hartree–Fock, MP2 and CCSD(T), 2 runs (1 atoms): 31 to 147 s each on 16 vCPUs (AMD EPYC).", "all-electron runs of the pair at each distance in PySCF: a search of its configurations in r²SCAN, and then LDA, PBE0, ωB97M-V, Hartree–Fock, MP2 and CCSD(T) (2 atoms): 9,856 s on 32 vCPUs (AMD EPYC).", "a search of the pair's configurations, in all-electron Hartree–Fock in PySCF (2 atoms): 4,594 s on 32 vCPUs (AMD EPYC).", "all-electron runs of a free atom in PySCF, from each high-spin filling of its s and d orbitals: r²SCAN, LDA, PBE0, ωB97M-V, Hartree–Fock, MP2 and CCSD(T) (1 atoms): 289 s on 16 vCPUs (Intel Xeon).", "all-electron r²SCAN single points without spin in PySCF, of the pair and its atoms (2 atoms): 558 s on 16 vCPUs (AMD EPYC)."]}